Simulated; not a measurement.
{"formula": "K4BiNp3S8", "space_group": "R-3m", "property": "relaxed structure and formation energy", "method": {"name": "r²SCAN+rVV10", "program": "dft", "known_error": "On compounds of Pa to Cm in our tests, with or without rVV10, it missed over 50 measured formation enthalpies by 0.07 to 0.08 eV per atom and 147 volumes by 2.2% on average."}, "notes": ["A learned potential took the relaxation's first steps, and DFT finished it. No distortion of lower symmetry was looked for, except any that an order of spins or orbitals brings, so the crystal may be unstable against one.", "The values with spin–orbit coupling rest on a further run, with no atom moved and the spins started along c. All the others leave it out. With Pa to Cm we haven't tested the coupling's effect on the formation energy against measurement, and it can differ much between functionals and between programs.", "The hull is built from a list of measured and predicted phases of these elements, in the same method. Most of those were relaxed by a learned potential and then loosely by DFT, which in a few left the potential's cell as it was.", "In our tests the cohesive energies of Th to Cm missed by up to 1 eV per atom.", "Without spin–orbit coupling, which lowers free atoms of Tl, Pb, Bi and Po, the cohesive energy is too high.", "A label such as K1 counts that element's sites, in the structure's order.", "The formation energy is relative to bcc K, rhombohedral Bi, α-Np and orthorhombic S₈.", "Our list of phases has no other structure of this formula, so none was compared.", "A partly filled 5f shell has several states in r²SCAN, and a calculation can end in one that is up to 0.1 eV per atom above the lowest, with another gap and another ranking of the magnetic orders.", "The moments on neptunium are the spins alone, without the orbital moment, which opposes the spin and is usually as large or larger. The real moments on neptunium, and their order, may be quite different, or they may vanish.", "Neptunium has no stable isotope, so this crystal is radioactive.", "Its two gaps alone don't show whether spin–orbit coupling has inverted the bands.", "With spin–orbit coupling a gap in r²SCAN+rVV10 is usually too narrow, unless the bands are inverted, so it needn't be nearer the real one than the gap without.", "r²SCAN+rVV10 can choose the wrong magnetic order, or give one to a crystal that really has none."], "caution": "Some of these results are doubtful; see the notes after them.", "values": {"formation_energy_eV_per_atom": -1.701, "energy_above_hull_meV_per_atom": 0, "cohesive_energy_eV_per_atom": 4.55, "band_gap_eV": 0.75, "density_g_per_cm3": 5.12, "volume_Å3_per_atom": 27.0, "magnetic_order": "ferromagnetic", "kind_of_order_is_decided_in_this_method": false, "net_moment_μB_per_formula_unit": 12.0, "formation_energy_with_spin_orbit_eV_per_atom": -1.641, "band_gap_with_spin_orbit_eV": 0.3, "dimensions_of_bonding": 3, "is_polar": false, "nearest_neighbours_Å": {"Np–S": 2.83, "Bi–S": 2.85, "K–S": 3.17}, "neighbours": {"K1": "6 S at 3.17 Å [KS₆ octahedron, angles 81 to 99°]", "K2": "6 S (4 at 3.19 and 2 at 3.20 Å) [KS₆ octahedron, angles 81 to 99°]", "Bi": "6 S at 2.85 Å [BiS₆ octahedron, angles 86 to 94°]", "Np": "6 S at 2.83 Å [NpS₆ octahedron, angles 86 to 94°]", "S1": "3 Np at 2.83 Å and 3 K at 3.20 Å", "S2": "2 Np at 2.83 Å, 1 Bi at 2.85 Å and 3 K (1 at 3.17 and 2 at 3.19 Å)"}, "lowest_mixture_of_other_formulas": [{"formula": "KNpS2", "space_group": "R-3m", "share_of_atoms": 0.75, "formation_energy_eV_per_atom": -1.941, "structure_is_from": "Alexandria"}, {"formula": "KBiS2", "space_group": "R-3m", "share_of_atoms": 0.25, "formation_energy_eV_per_atom": -0.952, "structure_is_from": "the Materials Project"}], "energy_above_that_mixture_meV_per_atom": -7}, "structure": {"cell": {"a": 8.281, "c": 21.828}, "sites": [["K", "3a", 0, 0, 0], ["K", "9e", 0.5, 0, 0], ["Bi", "3b", 0, 0, 0.5], ["Np", "9d", 0.5, 0, 0.5], ["S", "6c", 0, 0, 0.2361], ["S", "18h", 0.1655, 0.8345, 0.0964]], "relaxed_in": "r²SCAN+rVV10", "before_relaxation": {"source": "a calculated one from the Alexandria database", "space_group": "R-3m", "cell": {"a": 8.242, "c": 22.09}, "sites": [["K", "3a", 0, 0, 0], ["K", "9e", 0.5, 0, 0], ["Bi", "3b", 0, 0, 0.5], ["Np", "9d", 0.5, 0, 0.5], ["S", "6c", 0, 0, 0.2328], ["S", "18h", 0.1627, 0.8373, 0.0983]]}}, "notes_on_the_results": {"notes": ["Through its 6 S, Bi shares edges with 6 Np. Through its 6 S, Np shares edges with 2 Bi and 4 Np. That count leaves out K.", "The magnetic order is undecided, since the lowest states are too close to rank with confidence.", "The gap depends on the order: in r²SCAN+rVV10 and on the same k-points, another state, with opposed spins and no net moment, has a gap that is 0.16 eV wider.", "Whether the band gap is direct is left open, since the calculated cell is nearly 4 copies of a smaller one, whose bands it folds together. r²SCAN puts the filled 5f levels of neptunium too high and the empty ones too low, so the real gap may be much wider than r²SCAN's."]}, "run_times": {"relaxation_and_ground_state": ["The learned potential PET-OMat, first guess at the structure, which DFT may not use (16 atoms): 8 s on 4 vCPUs (AMD EPYC).", "r²SCAN+rVV10 single point, 3 runs (16 atoms, spin-polarised): from 2.6 min (3×3×3 k-mesh, light settings) to 6.1 min (3×3×3 k-mesh) on 4 vCPUs (Intel Xeon), summing to 12 min.", "r²SCAN+rVV10 single point, 11 runs (spin-polarised): from 42 s (32 atoms, 16 k-points, light settings) to 11 min (32 atoms, 49 k-points) on 16 vCPUs (Intel Xeon), summing to 38 min.", "r²SCAN+rVV10 relaxation, 5 runs (spin-polarised): from 2.5 min (16 atoms, 4×4×4 k-mesh, 6 steps) to 5.6 min (16 atoms, 98 k-points, 4 steps) on 16 vCPUs (Intel Xeon), summing to 20 min.", "r²SCAN+rVV10 relaxation, 2 runs (spin-polarised, 4 steps): 9.1 min (16 atoms, 108 k-points) and 11 min (32 atoms, 49 k-points) on 32 vCPUs (Intel Xeon).", "r²SCAN+rVV10 single point with band energies, 3 runs (16 atoms, spin-polarised): from 1.9 min (3×3×3 k-mesh, bands at 12 k-points) to 6.7 min (98 k-points, bands at 51 k-points) on 16 vCPUs (Intel Xeon), summing to 11 min.", "r²SCAN+rVV10+SOC single point with band energies, 2 runs (16 atoms, 3×3×3 k-mesh): 5.3 min (bands at 12 k-points) and 10 min (with a search for the band edges over many further k-points) on 16 vCPUs (Intel Xeon).", "Together these used 34 vCPU-hours."]}}